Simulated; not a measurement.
{"film": "amorphous In–Ga–Zn oxide (In:Ga:Zn = 3:1:2)", "defect": "an oxygen vacancy", "method": "Plane-wave PAW DFT in VASP 6.6.1, with the potentials In_d, Ga_d_GW, Zn, O and H, at 450 eV, in a periodic amorphous cell of about 72 metal atoms, made self-consistent at the one k-point (¼, ¼, ¼). Each run begins with a rough one in PBEsol, which in a charged cell gives a BRMIX warning, as it starts from neutral atoms. Every run is a single point at a structure that r²SCAN relaxed in our DFT code, in a cell that a learned potential had quenched. A defect's structure is a minimum from a search about one site. It needn't be the lowest there, nor its charge the stable one. The cell has one defect for about 100 O, and a uniform background cancels any charge. Its O are matched to the perfect film's by the least movement, which also names any vacant site, and a distance from the defect is from the nearest of that site and its H. r²SCAN and LAK are meta-GGAs, and HSE06 is a screened hybrid. A quadrupole coupling, as NMR sees it, is C_Q = eQV_zz/h, where V_zz is the largest principal value in size of the electric field gradient at the nucleus, with the atoms at rest and no spin. η is that tensor's asymmetry, from 0 to 1, and near 1 the sign of C_Q means little. Q is 2.85783 for ²H, −25.58 for ¹⁷O, 772 for ¹¹⁵In, 107 for ⁷¹Ga and 122 for ⁶⁷Zn, in mb (Pyykkö, Mol. Phys. 116, 1328, 2018), the last good to 8%. The cores are frozen, so their polarisation is left out. The atoms described are any H, any hydroxyl's O, the nearest metal to any H on metal and, where electrons are trapped, the nearby metal or pair of metals whose spheres gain most s electrons in r²SCAN. Beside an H, those must also match the metals that hold the electrons in our DFT code. If that leaves no O or no metal, the most changed one is added, which is that within 4 Å whose 1s level the defect moves most, up or down. In, Ga and Zn count as bonded to O within 2.65, 2.35 and 2.5 Å, and to H within 2.45, 2.2 and 2.25, and H to O within 1.3.", "film's_making": "The film is modelled by 7 cubic, periodic and stoichiometric cells of 168 atoms, with no surface and no hydrogen of their own. A learned potential cooled each from a melt, at 10 K/ps from 1,900 to 700 K, at no pressure. 1 more of this film's cells was dropped for beginning to crystallise. r²SCAN relaxed the cells to zero pressure, though a cube keeps a shear stress of about 1 GPa, and aged them: it put a vacancy (neutral, and +2) or a proton at each O, or a hydride beside each metal atom, relaxed, undid that and relaxed again, and kept any form that was over 0.04 eV lower with no O–O or metal–metal bond. A wider search can still find lower ones. A sputtered or ALD film isn't made so, and its structure may differ.", "known_errors": "Against PySCF's r²SCAN with all electrons in 11 small molecules, the gradients at In, Ga and Zn were on average 10 to 12% too small with the usual potentials, and 2 to 4% with semicore ones, which free the next s and p shells. With either they were about 4% too small at O, and 3% too large at H. In four cells of amorphous InGaZnO₄, semicore potentials raised In's by 10%, Ga's by 9% and Zn's by 4%. No value here is corrected for that. In five defects' cells with the usual potentials, a cutoff of 600 eV or four k-points moved an element's in r²SCAN by under 1% on average. No larger cell was tried, and no second code has repeated a film.", "lab_check": "Against seven measured couplings of Zn, Ga and O in crystalline oxides and hydroxides, r²SCAN's median miss was 20%, which misses our bar of 15%, LAK's 20% and HSE06's 18%. r²SCAN's were 20 to 26% too small at three Ga, 43% at the one Zn, and up to 17% too large at three O. With semicore potentials, which we tried afterwards, its median miss was 18%. We found none at In or H, or in a film.", "series": "Quadrupole couplings: oxygen vacancies in amorphous In–Ga–Zn oxide (In:Ga:Zn = 3:1:2)", "cell": {"name": "cell 3, site 82", "atoms_with_no_defect": "In36 Ga12 Zn24 O96", "side_Å": 13.04, "film's_density_g/cm³": 6.19}, "charge": "0", "metals_about_the_vacant_site_in_the_perfect_film": "In3", "atoms_within_4_Å_of_the_defect_or_described_below,_by_their_numbers_in_this_cell,_xyz_in_Å": "the vacant site: 0.00 0.00 0.00; In 26: -0.68 -0.56 1.54; In 19: 1.37 -0.75 -0.85; In 18: -1.14 1.20 -1.30; O 124: -2.27 1.27 0.53; O 83: 0.49 0.25 -2.69; O 119: 0.15 -2.32 -1.89; O 76: -0.18 -2.96 0.93; O 158: 2.92 0.75 -0.83; O 75: 0.21 2.75 -1.47; O 85: 2.63 -1.60 0.73; O 96: -0.82 1.05 2.93; O 93: -2.38 -0.16 -2.43; O 100: 0.54 -1.52 3.14; Ga 42: -0.78 -3.40 -0.74; O 99: -2.33 -1.77 2.13; Zn 59: 1.58 -2.82 1.88; O 84: 2.64 0.76 2.64; In 28: 3.74 0.13 0.99; In 1: -0.83 -1.32 -3.54; Ga 40: 0.80 3.80 -0.06; In 35: -1.93 2.67 2.11", "nuclei": [{"nucleus": "¹⁷O of atom 124", "is": "the most changed O within 4 Å", "neighbours_(and_how_many_O_each_metal_has)": "In at 2.08 Å (6 O), In at 2.14 Å (5 O), In at 2.15 Å (5 O), In at 2.63 Å (5 O)", "from_the_defect_Å": 2.65, "in_the_perfect_film": "In at 2.05 Å (6 O), In at 2.11 Å (5 O), In at 2.20 Å (6 O)", "moved_from_there_Å": 0.13, "in_the_perfect_film_in_r²SCAN": {"C_Q_MHz": 3.08, "η": 0.35}, "C_Q_MHz": {"r²SCAN": 3.51, "LAK": 3.18, "HSE06": 3.72}, "η": {"r²SCAN": 0.42, "LAK": 0.44, "HSE06": 0.36}}, {"nucleus": "¹¹⁵In of atom 26", "is": "a metal with a share of the trapped electrons", "neighbours": "O at 2.13, 2.13, 2.22, 2.52 and 2.63 Å; nearest metal In at 3.15 Å", "from_the_defect_Å": 1.77, "in_the_perfect_film": "O at 2.03, 2.08, 2.10, 2.16 and 2.49 Å; nearest metal Zn at 3.25 Å", "moved_from_there_Å": 0.28, "s_electrons_gained_in_r²SCAN": 0.09, "in_the_perfect_film_in_r²SCAN": {"C_Q_MHz": 210, "η": 0.72}, "C_Q_MHz": {"r²SCAN": 177, "LAK": 184, "HSE06": 189}, "η": {"r²SCAN": 0.68, "LAK": 0.8, "HSE06": 0.72}}, {"nucleus": "¹¹⁵In of atom 19", "is": "a metal with a share of the trapped electrons", "neighbours": "O at 2.15, 2.20, 2.24, 2.25 and 2.27 Å; nearest metal In at 3.13 Å", "from_the_defect_Å": 1.78, "in_the_perfect_film": "O at 2.05, 2.13, 2.16, 2.20, 2.23 and 2.23 Å; nearest metal In at 3.12 Å", "moved_from_there_Å": 0.29, "s_electrons_gained_in_r²SCAN": 0.06, "in_the_perfect_film_in_r²SCAN": {"C_Q_MHz": -177, "η": 0.71}, "C_Q_MHz": {"r²SCAN": -96, "LAK": -100, "HSE06": -104}, "η": {"r²SCAN": 0.83, "LAK": 0.87, "HSE06": 0.83}}], "other_atoms_within_4_Å": {"columns": "the atom (and its neighbours), its distance from the defect in Å, C_Q in MHz in the perfect film in r²SCAN, the same here in r²SCAN, LAK and HSE06, and η here in r²SCAN", "rows": ["In 18 (5 O, was 6 O) 2.10 209 -167 -163 -174 0.70", "O 83 (In3Ga) 2.75 -3.05 -2.82 -2.69 -2.92 0.73", "O 119 (In3Ga) 2.99 2.19 1.51 1.46 1.59 0.79", "O 76 (In2GaZn) 3.11 3.51 3.88 3.72 4.07 0.42", "O 158 (In2Ga) 3.12 4.68 4.71 4.30 5.02 0.55", "O 75 (In2Ga) 3.13 5.10 5.17 4.82 5.39 0.26", "O 85 (In3Zn) 3.17 1.18 1.84 1.69 1.89 0.79", "O 96 (In2Zn) 3.22 2.90 3.46 3.02 3.68 0.43", "O 93 (In4) 3.40 3.45 3.39 3.21 3.56 0.49", "O 100 (In3Zn) 3.53 -1.21 -1.61 -1.54 -1.68 0.78", "Ga 42 (4 O) 3.56 10.6 -10.6 -10.6 -11.1 0.69", "O 99 (In3, was In4) 3.62 -2.74 3.06 2.87 3.22 0.89", "Zn 59 (5 O) 3.74 13.0 12.3 12.6 12.5 0.82", "O 84 (In3) 3.81 4.14 3.96 3.47 4.28 0.62", "In 28 (5 O) 3.87 269 242 240 252 0.83", "In 1 (6 O) 3.87 -161 -172 -171 -181 0.90", "Ga 40 (4 O) 3.88 -16.2 -17.0 -17.0 -17.8 0.09", "In 35 (5 O) 3.92 148 177 173 187 0.11"]}, "run_times": ["r²SCAN ground state, with core levels and field gradients, in VASP, 2 runs (167 to 168 atoms): 465 to 530 s each on 16 vCPUs (Intel Xeon).", "LAK ground state, with core levels and field gradients, in VASP (167 atoms): 811 s on 16 vCPUs (Intel Xeon).", "HSE06 ground state, with core levels and field gradients, in VASP (167 atoms): 3,181 s on 16 vCPUs (AMD EPYC)."]}